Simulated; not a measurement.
{"formula": "Ni2FeGe", "space_group": "P4/mmm", "property": "plasma frequency and Fermi velocity", "method": {"name": "r²SCAN", "program": "The DFT code and BoltzTraP2 26.3.1", "known_error": "In our tests on 28 metals, its plasma frequencies missed the measured ones by 13% in the median and were mostly too high, most of all in the magnets Fe and FeSn, at 1.7 and 2.6 times the measured."}, "notes": ["BoltzTraP2 interpolated the bands from 3439 irreducible k-points. The sums over the Fermi surface are at 300 K, without spin–orbit coupling. The plasma frequency is Drude's, unscreened. All electrons are taken to have one mean free path λ, which isn't calculated. Correlations that make electrons heavier are left out.", "These are the figures of the magnetic order that is given, and can change much with that order.", "The remaining notes are on the crystal's structure and ground state.", "r²SCAN puts the magnetic metals Cr, Fe and Co too low in energy beside many of their compounds, so one that has been made can seem unstable, most of all where that element is among its competing phases.", "r²SCAN can give a metal moments that are too large, or that the real one lacks, and can choose the wrong order."], "values": {"plasma_frequency_eV": 1.76, "rms_fermi_velocity_1e5_m_per_s": 2.07, "resistivity_times_mean_free_path_1e-16_ohm_m2": 36.6, "lowest_plasma_frequency_eV": 1.33, "highest_plasma_frequency_eV": 1.94, "resistivity_times_mean_free_path_along_best_axis_1e-16_ohm_m2": 31.6, "resistivity_times_mean_free_path_along_worst_axis_1e-16_ohm_m2": 53.3}, "structure": {"cell": {"a": 3.584, "c": 3.596}, "sites": [["Ni", "2e", 0, 0.5, 0.5], ["Fe", "1a", 0, 0, 0], ["Ge", "1c", 0.5, 0.5, 0]], "relaxed_in": "r²SCAN", "starting_structure": "a calculated one from the Alexandria database"}, "ground_state": {"method": "r²SCAN", "program": "dft", "energy_above_hull_meV_per_atom": 62, "magnetic_order": "antiferromagnetic"}, "notes_on_the_results": {"notes": ["The plasma frequency is 1.94 eV in the ab plane and 1.33 along c, with a root mean square of 1.76. On their own k-mesh, these sums have 0.32 states per eV and atom at the Fermi level.", "The resistivity times λ is 31.6 × 10⁻¹⁶ Ω m² in the ab plane and 53.3 along c, with a harmonic mean of 36.6."]}, "run_times": {"this_property": ["r²SCAN single point with band energies, 16 runs (8 atoms, 968 k-points, spin-polarised): from 12 s (bands at 90 k-points) to 23 s (bands at 573 k-points) on 16 vCPUs (AMD EPYC), summing to 4.8 min.", "BoltzTraP2, band interpolation and Boltzmann transport, 4 runs (8 atoms, 14 bands): from 5 s (90 irreducible k-points) to 15 s (1,330 irreducible k-points) on 4 vCPUs (Intel Xeon), summing to 32 s.", "BoltzTraP2, band interpolation and Boltzmann transport (8 atoms, 14 bands, 3,439 irreducible k-points): 60 s on 32 vCPUs (Intel Xeon).", "Together these used 1.9 vCPU-hours."]}}